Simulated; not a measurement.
{"formula": "BaMgF4", "space_group": "Cmc2_1", "property": "point defect", "of": {"defect": "Li on Mg's site"}, "method": {"name": "HSE06 supercell at one k-point, with the atoms held where r²SCAN left them after a search in PBEsol, and corrected for its size", "program": "VASP 6.6.1, with our DFT code for the band gap and the permittivities, and pydefect 0.10.1 for the correction", "known_error": "Only two deep acceptors' levels were checked, which were 0.06 and 0.13 eV deeper than measured."}, "notes": ["Charges from +3 to −1 were calculated, in a supercell of 48 atoms whose images lie 9.5 Å apart. There, at one mean-value k-point, away from Γ, VASP relaxed 19 defect structures with PBEsol, and then, with r²SCAN, the best at each charge that the defect held. A relaxation stops, often at its first step in the second functional, once it is predicted to gain under 4 meV more in the first or 8 meV in the second, and that gain is counted. One that runs out of steps may have up to 50 meV left. The size correction (after Kumagai and Oba) uses a static permittivity of 8.0 to 15.4 by axis.", "Only the nearest neighbours are listed, so longer bonds may be left out.", "The remaining notes are on the crystal's structure and ground state.", "The gap of a halide in r²SCAN is typically 25 to 35% too narrow, by our tests."], "caution": "Some of these results are doubtful; see the notes after them.", "structure": {"cell": {"a": 4.124, "b": 14.477, "c": 5.819}, "sites": [["Ba", "4a", 0, 0.148, 0], ["Mg", "4a", 0, 0.4141, 0.0366], ["F", "4a", 0, 0.079, 0.5453], ["F", "4a", 0, 0.3039, 0.2337], ["F", "4a", 0, 0.333, 0.772], ["F", "4a", 0, 0.4753, 0.3462]], "relaxed_in": "r²SCAN", "starting_structure": "a measured one from the Crystallography Open Database"}, "values": {"host_band_gap_eV": 9.31, "stable_charges": [0, -1], "transition_levels": [{"charges": "0/-1", "above_valence_band_eV": 1.35, "below_conduction_band_eV": 7.97}]}, "ground_state": {"method": "r²SCAN", "program": "our DFT code", "energy_above_hull_meV_per_atom": 4, "magnetic_order": "none"}, "notes_on_the_results": {"notes": ["VASP then ran HSE06 on three of the defect's structures and on the perfect cell, with the atoms held. Those are the states that were stable in r²SCAN or might become so, and the hybrid hasn't tested any other charge. The valence-band top is the perfect cell's highest level, moved by r²SCAN's step from its k-point to the true top, and the gap of 9.3 eV is HSE06's by our DFT code.", "As the Fermi level rises through the gap, the defect's charge goes from 0 to −1. (0/−1) lies 1.35 eV above the valence-band top and 7.97 eV below the conduction-band bottom. No positive state was found to be stable in the gap (though the crossing (+1/0) lies only 0.30 eV inside the valence band).", "Counting from the valence-band top, the study from r²SCAN's energies, in the same gap, has (+1/0) at 0.24 eV; (0/−1) at 1.50 eV.", "At a charge of −1, it has 5 F at 1.94 to 2.08 Å, where Mg had 6 F at 1.94 to 2.07 Å (of which 1 F is now 2.45 Å away). At a charge of 0, with one unpaired electron and 94% of the atoms' spin on two F, it has 5 F at 1.86 to 2.09 Å, where Mg had 6 F at 1.94 to 2.07 Å (of which 1 F is now 2.33 Å away).", "At a charge of +1, HSE06 leaves a force of 1.6 eV/Å, net of any in the perfect cell, on an atom of a localised state that misses being stable by 0.30 eV, so that state might gain up to some tenths of an eV by relaxing.", "HSE06 often makes so wide a gap too narrow, by a few tenths of an eV or, in the widest, by over 2 eV, so levels may lie further from one edge or both than is given, and one just inside the true gap may be missed."]}, "run_times": {"this_property": ["Our DFT code, r²SCAN single point (12 atoms, 48 k-points): 9 s on 4 vCPUs (AMD EPYC).", "Our DFT code, HSE06 single point with band energies (12 atoms, 36 k-points, bands at 3 k-points): 46 s on 16 vCPUs (AMD EPYC).", "Our DFT code, r²SCAN single point with band energies (12 atoms, 135 k-points, bands at 4 k-points): 18 s on 4 vCPUs (AMD EPYC).", "Our DFT code, r²SCAN DFPT Γ-point phonons, permittivity and Born charges with their ground state (12 atoms, 48 k-points, further k-points of its own for the field's response): 18 s on 16 vCPUs (AMD EPYC).", "pydefect, finite-size charge corrections, 20 runs: 2 to 3 s each on 4 vCPUs, summing to 52 s.", "Its runs, timed or not, include those on the perfect crystal, and the semilocal search for the defect's structures."]}}